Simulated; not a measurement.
{"formula": "Sc4Pd15Bi", "space_group": "P4/mmm", "property": "optical response and colour of a metal", "method": {"name": "r²SCAN", "program": "dft", "known_error": "In our tests on 21 metals, its reflectance near 633 nm missed the measured one by 4 percentage points in the median, but by 19 to 28 in copper, TiN and AuAl₂, and in an earlier test by 38 in VN."}, "notes": ["The spectrum is that of independent particles, without local fields or spin–orbit coupling. The free electrons' damping isn't calculated, but taken as 0.1 eV. The transitions between bands are smeared by 0.1 eV, and their lifetimes, which would smooth peaks and dips, are left out.", "A reflectance is a flat surface's at normal incidence, and the colour is that of its mirror reflection in daylight. They and ε are means over polarisations. The film is free-standing and has that mean ε, and the sunlight is AM1.5G. The sphere is far smaller than the wavelength, and a value for a range is a mean over photon energy.", "The lowest plasmon is taken as the first energy at which ε₁ rises through zero with an ε₂ under 2, or under 5 if that zero is sharp. The strongest peak of energy loss can lie far higher. Over 8 eV ε₁ often grazes zero, so the plasmon can be many eV wide, and another zero could have counted. Its energy hasn't been tested against measurement."], "values": {"unscreened_plasma_energy_of_free_electrons_eV": 3.37, "least_unscreened_plasma_energy_over_polarisations_eV": 2.83, "polarisation_of_plasmon_and_onset": "across c", "lowest_plasmon_eV": 9.11, "interband_onset_eV": null, "reflectance_percent": {"450 nm": 67, "550 nm": 57, "633 nm": 53, "650 nm": 52}, "permittivity_at_633_nm": {"ε1": 16, "ε2": 26}, "interband_ε2": {"0.5 eV": 40, "0.75 eV": 36, "1 eV": 22, "1.25 eV": 20, "1.5 eV": 20, "2 eV": 27, "3 eV": 13, "5 eV": 7.2}, "colour_CIELAB": {"L*": 81, "a*": -1, "b*": -8, "C*": 8}, "sunlight_absorbed_by_an_opaque_piece_percent": 44, "daylight_through_a_10_nm_film_percent": 13, "width_of_hyperbolic_range_eV": 0.0, "absorption_of_a_small_sphere_in_water_um2_per_um3": {"400 to 700 nm": 9.6, "700 to 1350 nm": 4.9}, "mean_interband_ε2_from_800_to_2500_nm": 27}, "structure": {"cell": {"a": 3.998, "c": 19.99}, "sites": [["Sc", "2g", 0, 0, 0.2057], ["Sc", "2g", 0, 0, 0.4016], ["Pd", "1c", 0.5, 0.5, 0], ["Pd", "2e", 0, 0.5, 0.5], ["Pd", "2h", 0.5, 0.5, 0.2025], ["Pd", "2h", 0.5, 0.5, 0.4012], ["Pd", "4i", 0, 0.5, 0.1052], ["Pd", "4i", 0, 0.5, 0.3023], ["Bi", "1a", 0, 0, 0]], "relaxed_in": "r²SCAN", "starting_structure": "a calculated one from the Alexandria database"}, "ground_state": {"method": "r²SCAN", "program": "dft", "energy_above_hull_meV_per_atom": 1, "magnetic_order": "none"}, "notes_on_the_results": {"notes": ["The free electrons' plasma energy is 3.37 eV (3.6 across c and 2.8 along c). The plasmon is given for light polarised across c, where the crystal conducts best. That polarisation's ε₁ first rises through zero at 0.90 eV, but with an ε₂ of 25 that is too damped to count as a plasmon. The lowest zero that is sharp, or has little loss, is the plasmon at 9.11 eV.", "Up to 8 eV, the mean ε₂ of the transitions between bands has local peaks of 36 at 2.4 eV and 16 at 4.0 eV. For light polarised across c, the ε₂ of the transitions between bands is already over 1 at 0.3 eV, the lowest energy that is looked at, so no onset is given. A clear window, in which it stays under 1 just above the plasmon, is looked for only where the plasmon lies under 5 eV.", "At 633 nm, depending on the polarisation, it reflects 54% across c and 50% along c, a contrast of 3 points by the unrounded values.", "Between 0.5 and 5 eV, a small sphere of it in water absorbs with its most prominent peak at 3.32 eV, where its cross-section for each volume is 32 μm² per μm³ and ε is −3.4 + 10i for the polarisation that absorbs most. By 5 eV that cross-section has risen further, to 75. The sphere's plasmon needs ε₁ near −3.5 and a small ε₂.", "From 0.90 eV to 1.08 eV, ε₁ is negative for one polarisation and positive for another, and that is the widest of several such stretches. But to count as hyperbolic it has to be larger in size than ε₂ in both, and no such range is 0.05 eV wide. Within that stretch it comes nearest at 1.01 eV, where ε is 3.4 + 21i across c and −4.3 + 26i along c."]}, "run_times": {"this_property": ["r²SCAN single point with independent-particle optics (20 atoms, 256 k-points, 128-point k-mesh for the optics, 357 bands, k·p interpolation between the k-points): 2.0 min on 16 vCPUs (Intel Xeon)."]}}